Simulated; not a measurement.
{"formula": "CaNiAl3", "space_group": "I4mm", "property": "relaxed structure and formation energy", "method": {"name": "r²SCAN", "program": "dft", "known_error": "On alloys and other crystals with few anions or none in our tests, it missed measured formation enthalpies by 0.05 eV per atom and volumes by 1.5% on average. Its competing phases and elements may have used any of our builds. Put on one zero, their energies agreed within 0.13 meV per atom in nine of ten, but about one magnetic run in fifty ended in another state."}, "notes": ["A learned potential took the relaxation's first steps, and DFT finished it. No distortion of lower symmetry was looked for, except any that an order of spins or orbitals brings, so the crystal may be unstable against one.", "The hull is built from a list of measured and predicted phases of these elements, in the same method. Most of those were relaxed by a learned potential and then loosely by DFT, which in a few left the potential's cell as it was.", "In our tests the cohesive energies of 22 transition metals missed by 0.4 eV per atom on average, and a compound carries its elements' errors in proportion.", "The states at the Fermi level are averaged over about 0.1 eV.", "A label such as Al1 counts that element's sites, in the structure's order.", "The formation energy is relative to fcc Ca, ferromagnetic fcc Ni and fcc Al."], "structure": {"cell": {"a": 4.164, "c": 10.623}, "sites": [["Ca", "2a", 0, 0, 0], ["Ni", "2a", 0, 0, 0.3747], ["Al", "2a", 0, 0, 0.5964], ["Al", "4b", 0, 0.5, 0.2618]], "relaxed_in": "r²SCAN", "before_relaxation": {"source": "a calculated one from the Alexandria database", "space_group": "I4mm", "cell": {"a": 4.151, "c": 10.855}, "sites": [["Ca", "2a", 0, 0, 0], ["Ni", "2a", 0, 0, 0.3794], ["Al", "2a", 0, 0, 0.5993], ["Al", "4b", 0, 0.5, 0.2636]]}}, "values": {"formation_energy_eV_per_atom": -0.386, "energy_above_hull_meV_per_atom": 106, "cohesive_energy_eV_per_atom": 3.89, "band_gap_eV": 0.0, "states_at_fermi_level_per_eV_per_atom": 0.45, "unenhanced_sommerfeld_coefficient_mJ_per_K2_per_mol_of_atoms": 1.07, "density_g_per_cm3": 3.24, "volume_Å3_per_atom": 18.42, "magnetic_order": "none", "dimensions_of_bonding": 3, "is_polar": true, "nearest_neighbours_Å": {"Ni–Al": 2.36, "Ca–Al": 3.12}, "neighbours": {"Ca": "12 Al (4 at 3.12, 4 at 3.28 and 4 at 3.47 Å) and 4 Ni at 3.23 Å", "Ni": "5 Al (1 at 2.36 and 4 at 2.40 Å) and 4 Ca at 3.23 Å", "Al1": "1 Ni at 2.36 Å, 4 Al at 2.72 Å and 4 Ca at 3.12 Å", "Al2": "2 Ni at 2.40 Å (120° apart), 6 Al (2 at 2.72 and 4 at 2.94 Å) and 4 Ca (2 at 3.28 and 2 at 3.47 Å) [distorted cuboctahedron]"}, "lowest_mixture_of_other_formulas": [{"formula": "CaAl2", "space_group": "Fd-3m", "share_of_atoms": 0.45, "formation_energy_eV_per_atom": -0.363, "structure_is_from": "the Materials Project"}, {"formula": "Ni3Al4", "space_group": "Ia-3d", "share_of_atoms": 0.35, "formation_energy_eV_per_atom": -0.654, "structure_is_from": "the Materials Project"}, {"formula": "CaNiAl2", "space_group": "Cmcm", "share_of_atoms": 0.2, "formation_energy_eV_per_atom": -0.5, "structure_is_by_analogy": true}], "energy_above_that_mixture_meV_per_atom": 106}, "notes_on_the_results": {"notes": ["Another structure of this formula, one from Alexandria in space group Pnma, lies 89 meV per atom below the crystal. That structure has a formation energy of −0.476 eV per atom and 17.8 Å³ per atom, and is listed with 20 atoms in its primitive cell. On its own mesh of k-points, that structure's gap is zero in r²SCAN.", "No lower state came from starting with parallel or opposed spins."]}, "run_times": {"relaxation_and_ground_state": ["The learned potential PET-OMat, first guess at the structure, which DFT may not use (5 atoms): 11 s on 4 vCPUs (AMD EPYC).", "r²SCAN single point, 10 runs: from 6 s (5 atoms, 400 k-points, light settings) to 16 s (10 atoms, 200 k-points, spin-polarised, light settings) on 4 vCPUs (Intel Xeon), summing to 97 s.", "r²SCAN single point (10 atoms, 288 k-points, spin-polarised, light settings): 21 s on 16 vCPUs (Intel Xeon).", "r²SCAN relaxation, 2 runs (5 atoms, 5 steps): 11 s (400 k-points) and 18 s (972 k-points) on 4 vCPUs (Intel Xeon).", "r²SCAN single point with band energies (5 atoms, 512 k-points, bands at 210 k-points): 30 s on 4 vCPUs (Intel Xeon).", "Together these used 17 vCPU-minutes."]}}